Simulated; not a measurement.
{"step": "CH3OH* + F* → CH3O* + HF*", "covered_by": "F*, 12 in the cell, or 11.8 a nm²", "face": "Ru(0001)", "about": "Part of a network of reactions for the thermal atomic layer deposition of Ru on itself. The slab was cut from the crystal at rev-vdW-DF2's lattice (a = 2.711, c = 4.276 Å), and is 6.4 Å thick, with its lowest 50% of atoms held. In rev-vdW-DF2's tests of this slab with Cl, CO and an adatom, a finer k-mesh than the energies' moved an energy of adsorption by up to 0.01 eV (0.5%), a wider cell (where the site was the same) by 0.01 eV (0.6%), and more held layers by 0.07 eV (3.3%), where the percentages are of those energies' mean size.", "method": "Plane-wave PAW DFT in our DFT code. rev-vdW-DF2 made the structures and vibrations, from starts that learned potentials proposed, and r²SCAN+rVV10, optB88-vdW and RPBE are single points on those structures. optB88-vdW is close kin to rev-vdW-DF2, so their agreement shows little. RPBE has no dispersion, so it binds large fragments too weakly, to the slab and to each other. A star marks what is adsorbed. Energies are electronic, with no zero-point energy unless they say so. PET-MAD ran with D3 dispersion. The slab is Ru64, with its lowest 32 atoms held, in a cell of 1.02 nm² by 22.5 Å, with a dipole correction. Its k-mesh is 2×2 shifted for structures and 3×3 shifted for energies, which are extrapolated from a Gaussian smearing of 0.2 eV. Each energy had a search for lower electronic states. rev-vdW-DF2's also tested for a magnet, and the other methods have spin only where it found one. In a bond or a structure the slab's atoms are marked (s) and the layer's (l), and z is from the slab's highest atom under the layer alone. Atoms count as bonded within 1.22 times the sum of their covalent radii plus 0.1 Å, and hollows of different stacking aren't told apart. Wavenumbers are with the slab held still, so by the reduced mass the stretch of a bond to one of its atoms is too low, by up to about half where that atom is much the lighter. The layer is held still too, so the stretch of a heavy atom's bond to one of its light atoms can be several times too low. The layer's copies are spectators, and whatever the equation names is added to them. Every structure has that same count, which stay whole on the slab but are arranged anew, and its energy is taken against the layer alone, as its own search arranged it, which needn't be the lowest way. What is added can squeeze the spectators into the rest of a small cell, which can cost more than on a wide face at this coverage. Only a metal atom that is added, bare or in a complex, may bond to spectators, and not if one of its ligands is their like. Any other bond to one counts as another species, and so as another step. Whether such a layer would form, or last at a process's temperature, isn't tested here. Each reactant and product is at its lowest found, in a cell of its own with the whole layer.", "the_layer_alone_in_rev-vdW-DF2": {"copies_by_their_bonds": {"F to 3 Ru": 8, "F to 1 Ru": 4}}, "search": "The learned potential PET-MAD began 18 scans and 40 guesses with the bonds half made, tried tops in 64 further arrangements of the spectators, and refined the lowest. DFT tried 2 of its lowest paths, and a lower one may exist. Moves between sites, of the spectators too, are taken to be faster than the step.", "known_errors": ["Against 15 barriers of small molecules on Ru, Rh, Ir and NiAl, derived from measurements (three are those of functionals that match molecular beams, one of them RPBE), the mean absolute error was 0.41 eV (46% of the mean size) in rev-vdW-DF2, 0.50 (55%) in r²SCAN+rVV10, 0.35 (39%) in optB88-vdW and 0.16 (18%) in RPBE. On average rev-vdW-DF2 put the 7 from the gas 0.56 eV (77%) too low, the 5 splittings on the surface 0.29 eV (31%) too low and the 3 recombinations 0.28 eV (22%) too high. In rev-vdW-DF2, 29 differences between them of over 0.2 eV (0.87 on average) were 58% off, and 86% had the right sign. So rev-vdW-DF2 missed our pass mark (0.2 eV and 25%, with differences under 50% off and 85% right in sign). RPBE met it. Trends between faces are barely tested. No measured case had a halogen, a precursor or a large ligand, or was on Mo or a silicide.", "That check is of clean faces. Among spectators only two values were checked, water's binding among O on Ru and CO's barrier to burning among O on Rh (with 0.44 of a layer, against the measured 0.5), and the mean absolute error was 0.18 eV (20% of the mean size) in rev-vdW-DF2, 0.33 (37%) in r²SCAN+rVV10, 0.18 (21%) in optB88-vdW and 0.27 (30%) in RPBE. These are too few for a pass.", "A lower arrangement may exist. A fragment that is no step's reactant has seldom had such a start.", "Of 161 random states and tops on covered faces, a search twice as long from another seed found one lower by over 0.1 eV for 29 (18%), by 1.12 eV at most, and only a higher one for 25. It found one for 1 of the 2 that had none.", "In 14 random cases with no spin in the narrower cells, VASP's r²SCAN+rVV10 gave the saddles' heights over their two ends within 0.008 eV of this program's on average (1.0% of their mean size), and 0.04 eV at worst."], "outcome": "On the lowest proposed path DFT couldn't converge this step's saddle, so the barrier is only an estimate, which may be too high or too low. The top is no stationary point: DFT relaxed it with its reacting coordinates held where PET-MAD's path was highest, and with springs on any other bond within the adsorbate that was about to part. ", "top_above_the_reactants_eV": {"clean": {"rev-vdW-DF2": 0.19, "r²SCAN+rVV10": 0.25, "optB88-vdW": 0.22, "RPBE": 0.23}}, "top_above_the_products_eV": {"clean": {"rev-vdW-DF2": 0.09, "r²SCAN+rVV10": 0.07, "optB88-vdW": 0.08, "RPBE": 0.12}}, "reaction_energy_eV": {"covered": {"rev-vdW-DF2": -0.26, "r²SCAN+rVV10": -0.55, "optB88-vdW": -0.2, "RPBE": 0.07, "range": "0.62 eV, 230% of their mean size (0.35 eV without RPBE)", "signs": "differ, but only by RPBE's"}, "clean": {"rev-vdW-DF2": 0.1, "r²SCAN+rVV10": 0.18, "optB88-vdW": 0.14, "RPBE": 0.11}}, "in_rev-vdW-DF2": {"apart": {"CH3OH*": "O to 1 Ru", "F*": "F to 3 Ru", "CH3O*": "O to 3 Ru", "HF*": "F to 1 Ru"}, "at_the_top": {"bonds_to_the_slab_Å": {"O5–Ru(s)": [1.9], "F7–Ru(s)": [2.18]}, "own_bonds_Å": {"C1–H2": 1.1, "C1–H3": 1.1, "C1–H4": 1.1, "C1–O5": 1.42, "H6–F7": 0.97}, "bader_charge_e": -0.18, "bader_charges_e": {"C1": 0.47, "H2": 0.07, "H3": 0.06, "H4": 0.07, "O5": -0.91, "H6": 0.73, "F7": -0.68}, "work_function_eV": {"the_layer_alone": 7.5, "with_it": 6.79}, "wavenumbers_cm-1": "694i 102 135 175 201 221 240 268 297 452 918 975 1073 1109 1388 1397 1419 2932 3006 3046 3255", "to_the_nearest_spectators_Å": ["H6–F(l) 1.82", "H4–F(l) 2.38", "F7–F(l) 2.55"]}}, "notes": ["HF* is bound differently on the clean face (no bond to the slab), so the two faces' values are of unlike states."], "notes_on_the_results": {"doubts": ["In rev-vdW-DF2 1 of 6 starts of HF* didn't stay as they were. The lowest of those bonded to a spectator, or changed or pushed off one, 0.31 eV above the given state."]}, "run_times": ["a search for a fragment's layers with the learned potential PET-MAD (88 atoms): 1,569 s on 16 vCPUs (AMD EPYC).", "anneals by molecular dynamics, and relaxations with a learned potential, and not DFT (76 atoms): 120 s on one shared H100.", "relaxations with a learned potential, and not DFT (76 atoms): 2 s on one shared H100.", "rev-vdW-DF2 relaxation of a slab in our DFT code, 4 runs (76 atoms): 44 to 110 s each on 16 vCPUs (AMD EPYC).", "rev-vdW-DF2 single point on a slab in our DFT code, with a search for lower electronic states, 3 runs (76 to 83 atoms): 32 to 659 s each on 16 vCPUs (AMD EPYC, Intel Xeon).", "a search for a fragment's poses with the learned potential PET-MAD (70 atoms): 134 s on 16 vCPUs (AMD EPYC).", "a search for a step's saddles with the learned potential PET-MAD, 2 runs (71 to 83 atoms): 689 to 1,433 s each on 16 vCPUs (AMD EPYC, Intel Xeon).", "a search for a fragment's poses among spectators with the learned potential PET-MAD (82 atoms): 392 s on 16 vCPUs (Intel Xeon).", "rev-vdW-DF2 search for a saddle and its ends in our DFT code, with the learned potential PET-MAD choosing the steps (83 atoms): 2,187 s on 16 vCPUs (Intel Xeon).", "r²SCAN+rVV10 single point on a slab in our DFT code, with a search for lower electronic states, 2 runs (76 to 83 atoms): 122 to 149 s each on 16 vCPUs (AMD EPYC).", "optB88-vdW single point on a slab in our DFT code, with a search for lower electronic states, 2 runs (76 to 83 atoms): 39 to 74 s each on 16 vCPUs (AMD EPYC, Intel Xeon).", "RPBE single point on a slab in our DFT code, with a search for lower electronic states, 2 runs (76 to 83 atoms): 35 to 45 s each on 16 vCPUs (AMD EPYC).", "rev-vdW-DF2 force constants of an adsorbate by finite differences in our DFT code, 2 runs (83 atoms): 234 to 1,452 s each on 16 vCPUs (AMD EPYC, Intel Xeon)."]}